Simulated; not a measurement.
{"formula": "K3GeO3(NH2)", "space_group": "P-1", "property": "lattice thermal conductivity", "of": {"temperature_K": 600}, "method": {"name": "the phonons' Boltzmann equation with three-phonon, four-phonon and isotope scattering, and wave-like tunnelling between branches, on forces from r²SCAN", "program": "The DFT code, phono3py 4.13 and FourPhonon 1.3, with our own scripts for the force constants", "known_error": "In our tests near 300 K, some in PBEsol, crystals that were too anharmonic for this method or had imaginary modes came out at 0.3 to 4 times the measured value."}, "notes": ["The crystal is taken as perfectly ordered, and any mixing of its elements on one kind of site, as in a solid solution, would usually lower the conductivity, and greatly if their masses differ widely.", "An element's sites are numbered in the order in which the structure lists them.", "Wavevectors q are in the reciprocal axes of the conventional cell.", "The remaining notes are on the crystal's structure and ground state.", "The gap in r²SCAN is typically 20 to 30% too narrow, by our tests."], "caution": "Some of these results are doubtful; see the notes after them.", "structure": {"cell": {"a": 6.36, "b": 6.663, "c": 7.18, "alpha": 96.88, "beta": 102.04, "gamma": 91.74}, "sites": [["K", "2i", 0.1522, 0.1969, 0.4831], ["K", "2i", 0.2176, 0.5216, 0.8702], ["K", "2i", 0.2638, 0.0889, 0.0285], ["Ge", "2i", 0.2904, 0.7039, 0.3076], ["O", "2i", 0.0676, 0.8477, 0.2386], ["O", "2i", 0.2237, 0.4442, 0.2418], ["O", "2i", 0.4951, 0.2192, 0.7925], ["N", "2i", 0.356, 0.7486, 0.5821], ["H", "2i", 0.4019, 0.8976, 0.6318], ["H", "2i", 0.4866, 0.6686, 0.6344]], "relaxed_in": "r²SCAN", "starting_structure": "a calculated one from the Materials Project"}, "values": {"conductivity_W_per_m_K": null}, "ground_state": {"method": "r²SCAN", "program": "dft", "energy_above_hull_meV_per_atom": 0, "magnetic_order": "none"}, "notes_on_the_results": {"notes": ["The conductivity isn't settled, since the calculation gives its phonons a mean width of 14.6% of their frequencies, which is too wide for the method, whose limit is 8%. That width may be the method's error, since the crystal has stiff bonds, with phonons up to 3360 cm⁻¹, and where such bonds swing, as in a molecular ion, this method can overstate four-phonon scattering. Without four-phonon scattering, whose calculated rates are unsure once they are so high, the mean width would be 7.3%. The fitted force constants give no imaginary phonon.", "The solution itself came to 1.19 W/(m K), as a mean over directions. That and the figures below may be far off, and count as no values. In our tests, crystals that were too anharmonic mostly came out at 0.4 to 0.9 times their measured conductivities, but CuI at 4 times. The force constants were fitted to the forces in 142 randomly displaced supercells, with Born charges found by perturbation theory with r²SCAN.", "By direction, the solution came to 1.12 W/(m K) along a, 1.50 along b and 0.94 along c, and its principal values are 0.94, 1.14 and 1.50. The lowest lies 10° from c.", "The heat capacity is 2.37 MJ/(m³ K). In displacements as large as classical thermal motion's, the cubic forces are 29% of the harmonic ones. The strongest bonds set that figure, which says little of a loosely held atom. Over all the modes, most of which carry little heat, the phonons' widths are on average 14.6% of their frequencies, and would be 7.3% without four-phonon scattering. Four-phonon collisions make 23% of the scattering of those that carry the heat.", "Half of the heat is carried by phonons below 46 cm⁻¹, and nine tenths below 141, in a spectrum that reaches 3360 and whose widest gap runs from 1637 to 3234. Half is carried by free paths of over 5.5 nm, in modes that hold 0.59% of the heat capacity. Half is carried by phonons that are faster than 2.3 km/s, and half by those that live longer than 2.1 ps. These medians follow whichever modes still carry the heat, so more scattering can raise them.", "By frequency, in steps of 50 cm⁻¹ from zero, the shares of the heat are 60, 22, 9, 3, 1 and 0%, with 5% above 300. By branch, counted from the lowest at each wavevector, the first 6 carry 24, 24, 27, 3, 2 and 2%, and the other 54 together 20%.", "These are the 8 modes with the largest shares of the heat on this mesh of 343 wavevectors, each with its number of equivalent wavevectors, its frequency, speed and lifetime, and their joint share: branch 3 at q = (0, 1/7, 0), ×2, 32 cm⁻¹, 4.6 km/s, 5.7 ps, 4.0%; branch 3 at q = (0, 0, 1/7), ×2, 30 cm⁻¹, 4.4 km/s, 6.4 ps, 3.7%; branch 3 at q = (1/7, 0, 0), ×2, 36 cm⁻¹, 4.5 km/s, 3.8 ps, 2.7%; branch 3 at q = (0, 1/7, −1/7), ×2, 48 cm⁻¹, 5.0 km/s, 2.8 ps, 2.1%; branch 2 at q = (0, 0, 1/7), ×2, 18 cm⁻¹, 2.7 km/s, 7.7 ps, 1.8%; branch 2 at q = (0, 1/7, 0), ×2, 18 cm⁻¹, 2.5 km/s, 8.3 ps, 1.7%; branch 3 at q = (1/7, 0, −1/7), ×2, 45 cm⁻¹, 4.8 km/s, 2.2 ps, 1.7%; branch 1 at q = (1/7, 0, 0), ×2, 17 cm⁻¹, 2.2 km/s, 9.2 ps, 1.6%. The modes nearest Γ also stand for the longer waves that the mesh misses, so their shares, and those of the lowest frequencies, depend on the mesh. The four-phonon rates are sampled at random, so the lifetime and share of a mode that is scattered mostly that way can be far off.", "It would be 14% higher without four-phonon scattering, the same with one isotope of each element, and the same by relaxation times, which treat every collision as resisting the flow. Tunnelling between modes gives 62% of it, or 0.75 W/(m K), which is left out of the shares of the heat above. Our own correction for the longest sound waves, which phono3py's mesh samples poorly, gives 6% of the conductivity. In grains of 100 nm, whose walls scatter every phonon, it is 1.15 W/(m K), or 97% as much. That includes 0.75 W/(m K) of tunnelling, which was calculated again with the walls' scattering added to the modes' widths. Of the heat in those grains, tunnelling aside, half is carried below 46 cm⁻¹ and nine tenths below 148, and the lowest three branches carry 72%. With tunnelling, the conductivity within such a grain is 1.08 W/(m K) along a, 1.46 along b and 0.90 along c. Tunnelling isn't calculated again for the mean values without four-phonon scattering and with one isotope of each element, but is held at 0.75 W/(m K).", "By the fitted force constants, the lowest optical mode at Γ is 77 cm⁻¹, with 71% of its kinetic energy on K (34% on K2 and 20% on K1) and 20% on O; and the lowest mode of the waves that double the cell, at q = (0, 1/2, 0), is 46 cm⁻¹, with 48% of its kinetic energy on K (24% on K2 and 16% on K1), 28% on Ge and 17% on O (10% on O2). A mode can be low because its atoms are heavy, so these shares needn't show which atom is held most loosely.", "At 600 K its phonons are strongly damped. Heat then also shifts their frequencies, which is left out, and can change the value by a third or more. The widths and the four-phonon share may be too high, and the conductivity too low, since the crystal has stiff bonds, with phonons up to 3360 cm⁻¹, and where such bonds swing, as in a molecular ion, this method can overstate four-phonon scattering. Hydrogen's zero-point motion is large, and its effect on the force constants is left out. In our test, r²SCAN gave LiH 1.5 times its measured conductivity, and NaH 3 times a pressed pellet's.", "A separate calculation of its harmonic spectrum, by frozen waves, found no imaginary mode at its own wavevectors."]}, "run_times": {"this_property": ["Drawing of randomly displaced supercells: 3 s on 4 vCPUs (AMD EPYC).", "r²SCAN single point, 114 runs: from 5 s (100 atoms, 2 k-points) to 20 s (100 atoms, 2×2×2 k-mesh) on 16 vCPUs (AMD EPYC), summing to 21 min.", "r²SCAN single point, 32 runs (60 atoms, 4 k-points): 18 to 22 s each on 4 vCPUs (AMD EPYC), summing to 10 min.", "r²SCAN DFPT permittivity and Born charges with their ground state (20 atoms, 36 k-points, further k-points of its own for the field's response): 28 s on 16 vCPUs (AMD EPYC).", "phono3py and FourPhonon, phonon Boltzmann transport with three-phonon scattering and randomly sampled four-phonon processes, after a fit of force constants to given forces (20 atoms, 343 three-phonon q-points): 11 min on 16 vCPUs (AMD EPYC).", "Together these used 9.6 vCPU-hours."]}}